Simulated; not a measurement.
{"material": "amorphous La₂Hf₂O₇", "defect": "Cl in place of O", "method": "These results are calculated by density functional theory, in the hybrid HSE06 unless a key names another functional. The film is modelled by 6 periodic cells, with no surface, which were chosen from 8 for a low energy and a wide gap. First the learned potential PET-MAD-S 1.6 quenched them from the melt at about 80 K/ps, with springs to keep hot anions from pairing. r²SCAN then aged each by keeping whichever of over 100 local disturbances lowered it, and r²SCAN+rVV10 relaxed it to zero stress. Plain r²SCAN then relaxed its atoms once more. Each site is a random O atom of a cell. The film only relaxes about the defect, and isn't melted or annealed with it, so an impurity that was there during growth may be bonded otherwise. Our plane-wave PAW DFT code relaxed each charge at fixed volume and spin, first in r²SCAN (500 eV) from distorted starts and from the neighbouring charges' structures, and then in HSE06 (450 eV) from the best of those, at Γ. Spin–orbit coupling and zero-point motion are left out. Charged cells have Kumagai and Oba's correction, and vertical levels that of Gake et al., both in our own code, with the film's dielectric constants from perturbation theory in r²SCAN, at Γ in one to three of its cells.", "known_error": "In our tests, mostly on vacancies, H and main-group guests in oxides and nitrides, a site's thermodynamic level in HSE06 moved by 0.05 eV in VASP at the same structures (root mean square), by 0.2 in a cell four times as large, and by 0.2 with 60% more starts, which moved a mean of six sites by 0.1. Most hardly moved, and a few by 1 eV or more. Those starts moved HSE06's vertical levels by 0.4 eV, and formation energies in both HSE06 and r²SCAN by 0.2, apart from two sites in Si₃N₄. Where we compared them, HSE06's gaps of such cells lay from about 1.5 eV under measured ones (SiO₂ and AlN) to about 1 over (Nb₂O₅), so whether a level near an edge is in a real film's gap isn't settled.", "check_against_measurements": "In HSE06, eleven vertical levels in amorphous oxides were 0.9 eV from measured absorption, photoemission and detrapping energies (root mean square), which misses our bar of 0.6, though an absorption also has the attraction that these leave out. The error in a change was 1.2 eV, against 2.1 for predicting none. HSE06's thermodynamic levels in two silicate glasses failed against redox potentials in melts: under 80% of pairs were in order, and changes were worse than predicting none. A melt compensates each charge and these cells don't, and the errors follow the defect's charge, by about 1 eV for each unit.", "definitions": "A level is the Fermi level at which two relaxed charges are equal in energy, whatever barrier lies between them. A vertical level keeps the atoms of its first charge, and has no attraction between electron and hole. Each method's edges are its own highest filled and lowest empty levels of the same cell with nothing added. They can be tail states, and they and the film's own traps can lie on the miscoordinated atoms that a fast quench leaves. U is the level at which a charge gains an electron less that at which it loses one. It is given only at sites where every carrier is on or beside the defect, so its mean needn't be the difference of the mean levels. A carrier counts as spread if under about half of it lies in a sphere of 15 atoms' volume. So small a cell can't hold a shallow, hydrogen-like state. A state with no unpaired electron is spin-restricted. Each method has its own state of each charge, which is the lowest that it found, except that one with a spread carrier has to be 0.7 eV lower to count, and one with a carrier trapped elsewhere 0.5 eV. Charges that weren't tried can be lower, as the film itself can trap further carriers. A bond is any contact within 0.45 Å of the covalent radii's sum that no third atom bridges at over 80°. Formation energies have the Fermi level at the method's own valence edge, and exchange atoms with Cl₂ molecules and O₂ molecules. They leave out what the glass itself gained, where undoing the defect shows a gain. An atom's spin or share is that in its Voronoi cell.", "charges_tried": ["+1", "0", "−1"], "site": "1 of 6", "place_angstrom": [3.54, 11.6, 5.65], "bonds_of_the_O_that_was_there_in_r2scan": "Hf at 2.06, La at 2.25, La at 2.61, La at 3.07 Å", "the_host_cells_atoms_by_number_of_bonds_in_r2scan": {"Hf": {"6": 19, "7": 1}, "La": {"5": 1, "6": 3, "7": 10, "8": 6}, "O": {"3": 19, "4": 50, "5": 1}}, "structure_before_relaxing_made_from_the_r2scan_host": {"lattice_angstrom": [[11.608, 0.095, 0.041], [0.098, 11.899, -0.053], [0.039, -0.054, 11.783]], "positions_angstrom": {"Hf1": [2.3, 10.76, 7.06], "Hf2": [0.79, 4.84, 4.9], "Hf3": [5.36, 8.16, 6.42], "Hf4": [9.33, 5.96, 0.59], "Hf5": [12.0, 3.34, 2.04], "Hf6": [7.18, 4.64, 6.72], "Hf7": [10.53, 9.94, 8.45], "Hf8": [11.01, 7.3, 10.28], "Hf9": [6.46, 11.43, 2.83], "Hf10": [2.31, 1.45, 9.1], "Hf11": [8.48, 4.21, 9.74], "Hf12": [7.86, 10.2, 6.38], "Hf13": [11.11, 9.93, 4.59], "Hf14": [5.86, 2.86, 3.51], "Hf15": [9.37, 4.67, 3.54], "Hf16": [5.29, 5.91, 8.94], "Hf17": [5.64, 5.4, 0.43], "Hf18": [10.75, 1.04, 11.01], "Hf19": [11.95, 11.83, 1.99], "Hf20": [5.27, 2.53, 9.49], "La21": [11.95, 7.47, 2.62], "La22": [5.07, 8.8, 0.74], "La23": [3.11, 9.66, 3.96], "La24": [3.27, 1.43, 1.13], "La25": [8.85, 1.22, 4.67], "La26": [11.21, 3.37, 7.79], "La27": [3.75, 5.93, 3.11], "La28": [5.24, 10.35, 9.31], "La29": [2.32, 4.95, -1.04], "La30": [9.91, 7.21, 6.02], "La31": [0.83, 1.23, 5.16], "La32": [8.38, 0.95, 8.76], "La33": [7.75, 7.97, 9.56], "La34": [5.32, 0.71, 6.45], "La35": [3.8, 4.11, 6.44], "La36": [8.78, 10.27, 12.15], "La37": [7.78, 2.22, 0.89], "La38": [1.71, 7.23, 7.32], "La39": [1.63, 10.26, 10.71], "La40": [7.38, 8.02, 3.5], "O41": [5.92, 3.92, 1.78], "O42": [-0.69, 1.63, 12.9], "O43": [8.58, 3.53, 7.79], "O44": [11.54, 5.56, 6.75], "O45": [3.67, 5.67, 0.75], "O46": [4.19, 15.46, 3.96], "O47": [1.38, 4.94, 2.91], "O48": [5.87, 10.18, 6.88], "O49": [4.84, 4.4, 10.46], "O50": [3.82, 1.71, 10.62], "O51": [5.62, 1.35, 1.9], "O52": [7.48, 5.73, 8.66], "O53": [8.1, 0.23, 2.09], "O54": [2.48, 5.85, 5.37], "O55": [5.7, 3.97, 8.1], "O56": [7.17, 2.68, 10.26], "O57": [1.06, -1.17, 5.42], "O58": [7.46, 10.51, 4.42], "O59": [8.72, 0.52, 11.18], "O60": [1.48, 3.27, 9.17], "O61": [9.97, 2.69, 9.98], "O62": [3.13, 11.29, 8.85], "O63": [11.04, 11.21, 0.35], "O64": [1.2, 12.61, 10.5], "O65": [1.77, 3.29, 0.6], "O66": [10.79, 6.0, 4.16], "O67": [0.92, 9.56, 8.04], "O68": [3.4, 5.74, 8.36], "O69": [8.04, 3.09, 3.33], "O70": [9.97, 9.96, 6.36], "O71": [3.36, 8.91, 6.64], "O72": [5.82, 6.83, 1.88], "O73": [8.41, 5.35, 5.27], "O74": [10.23, 4.37, 1.59], "O75": [0.47, -2.08, 2.81], "O76": [10.11, 7.82, 8.42], "O77": [3.9, 2.15, 7.91], "O78": [10.5, -0.09, 9.21], "O79": [8.98, 7.74, 11.55], "O80": [10.99, 9.3, 10.36], "O81": [1.21, 6.81, 9.69], "O82": [12.95, 1.63, 2.8], "O83": [5.53, 7.96, 8.49], "O84": [10.8, 11.91, 3.81], "O85": [11.29, 6.77, 0.47], "O86": [1.33, 0.75, 7.48], "O87": [7.07, 9.62, 1.88], "O88": [7.77, 0.34, 6.58], "O89": [7.76, 4.86, -0.12], "O90": [0.42, 8.12, 5.25], "O91": [6.01, 0.71, 8.83], "O92": [3.73, 9.47, 10.88], "O93": [9.95, 5.5, 10.23], "O94": [1.49, 3.3, 5.99], "O95": [6.71, 9.75, -0.85], "O96": [11.01, 3.4, 4.01], "O97": [6.22, 1.01, 4.32], "O98": [8.61, 6.21, 2.43], "O99": [5.6, 6.07, 6.63], "O100": [8.39, 10.16, 8.48], "O101": [2.1, 11.41, 1.05], "O102": [6.24, 3.32, 5.58], "O103": [7.49, 8.18, 6.09], "O104": [-1.85, 8.52, 3.77], "O105": [2.62, 7.84, 2.62], "O106": [5.87, 6.81, 10.77], "O107": [10.42, 1.79, 6.3], "O108": [4.63, 10.61, 2.49], "O109": [5.01, 8.07, 4.44], "Cl110": [3.54, 11.6, 5.65]}}, "gap_in_hse06_ev": 5.25, "gap_in_r2scan_ev": 4.15, "levels": [{"charges": "+1/0", "above_valence_edge_in_hse06_ev": 4.37, "below_conduction_edge_in_hse06_ev": 0.87, "above_valence_edge_in_r2scan_ev": 3.54, "notes_on_hse06": ["Here a carrier lies mainly on the film's atoms beyond the defect's first neighbours at charge 0, in a trap that the film has anyway or that the defect made."]}, {"charges": "0/−1", "above_valence_edge_in_hse06_ev": 4.86, "below_conduction_edge_in_hse06_ev": 0.38, "above_valence_edge_in_r2scan_ev": 4.05, "notes_on_hse06": ["Here a carrier lies mainly on the film's atoms beyond the defect's first neighbours at charge 0 and −1, in a trap that the film has anyway or that the defect made."]}], "states_in_hse06": [{"charge": "+1", "unpaired_electrons": 0, "lowest_of_the_charges_tried_at_fermi_levels": "below 4.37 eV", "formation_energy_in_hse06_ev": -1.58, "formation_energy_in_r2scan_ev": -0.82, "correction_included_in_hse06_ev": 0.13, "bonds_of_the_added_Cl": "La at 2.75, La at 2.92, La at 3.02 Å", "unpaired_electrons_tried_in_either_method": [0], "starts": {"HSE06": 1, "r²SCAN": 8}, "largest_force_ev_per_angstrom": 0.01, "relaxed_positions_of_atoms_that_moved_over_0.15_angstrom": {"Hf1": [2.16, 10.62, 7.13], "La23": [3.09, 9.53, 3.84], "La34": [5.59, 0.86, 6.5], "La37": [8.08, 2.34, 0.87], "O41": [6.06, 3.71, 1.6], "O45": [3.67, 5.47, 0.8], "O46": [4.35, 15.66, 3.94], "O51": [5.27, 1.26, 2.16], "O53": [7.96, 0.3, 1.98], "O57": [1.21, -1.15, 5.35], "O97": [6.49, 1.03, 4.34], "O108": [4.73, 10.35, 2.5], "Cl110": [3.61, 12.38, 4.69]}}, {"charge": "0", "unpaired_electrons": 1, "carriers": "some trapped elsewhere in the film", "lowest_of_the_charges_tried_at_fermi_levels": "above 4.37 eV and below 4.86 eV", "formation_energy_in_hse06_ev": 2.79, "formation_energy_in_r2scan_ev": 2.73, "bonds_of_the_added_Cl": "La at 2.87, La at 2.94, Hf at 3.01, La at 3.18, La at 3.38 Å", "shortest_new_or_shortened_unbridged_contacts_between_the_films_cations": ["Hf1–La34 at 3.87 Å"], "atoms_with_most_spin": [{"atom": "Hf1", "spin": 0.31, "from_the_added_atom_angstrom": 3.9, "bonds": "O at 1.99, O at 2.04, O at 2.06, O at 2.06, O at 2.14, La at 3.87 Å"}, {"atom": "La34", "spin": 0.22, "from_the_added_atom_angstrom": 2.9, "bonds": "O at 2.39, O at 2.41, O at 2.43, O at 2.50, O at 2.51, O at 2.77, Cl at 2.87, Hf at 3.87 Å"}], "unpaired_electrons_tried_in_either_method": [1], "starts": {"HSE06": 3, "r²SCAN": 14}, "largest_force_ev_per_angstrom": 0.009, "relaxed_positions_of_atoms_that_moved_over_0.15_angstrom": {"O46": [4.44, 15.87, 4.01], "O57": [1.32, -1.1, 5.32], "O82": [12.8, 1.69, 2.77], "O97": [6.46, 1.0, 4.31], "O108": [4.75, 10.49, 2.44], "Cl110": [3.66, 12.98, 4.25]}}, {"charge": "−1", "unpaired_electrons": 0, "carriers": "some trapped elsewhere in the film", "lowest_of_the_charges_tried_at_fermi_levels": "above 4.86 eV", "formation_energy_in_hse06_ev": 7.66, "formation_energy_in_r2scan_ev": 6.78, "correction_included_in_hse06_ev": 0.0, "bonds_of_the_added_Cl": "Hf at 2.80, La at 2.92, La at 2.98, La at 3.10 Å", "shortest_new_or_shortened_unbridged_contacts_between_the_films_cations": ["Hf1–La34 at 3.77 Å"], "trapped_pairs": [{"what": "a pair of electrons", "mainly_on": [{"atom": "Hf1", "share": 0.25, "from_the_added_atom_angstrom": 4.1, "bonds": "O at 2.04, O at 2.06, O at 2.06, O at 2.06, O at 2.19, La at 3.77 Å"}, {"atom": "La34", "share": 0.2, "from_the_added_atom_angstrom": 2.9, "bonds": "O at 2.39, O at 2.46, O at 2.47, O at 2.54, O at 2.54, O at 2.81, Cl at 2.92, Hf at 3.77 Å"}]}], "other_minima": [{"uncorrected_energy_over_this_in_hse06_ev": 0.1, "unpaired_electrons": 2}], "unpaired_electrons_tried_in_either_method": [0, 2], "starts": {"HSE06": 2, "r²SCAN": 18}, "largest_force_ev_per_angstrom": 0.048, "relaxed_positions_of_atoms_that_moved_over_0.15_angstrom": {"La23": [3.13, 9.77, 3.77], "La27": [3.76, 6.08, 3.12], "O46": [4.57, 16.04, 4.07], "O57": [1.29, -1.1, 5.31], "O62": [3.01, 11.23, 8.95], "O71": [3.4, 8.84, 6.8], "O82": [12.79, 1.68, 2.77], "O97": [6.45, 1.01, 4.29], "O102": [6.33, 3.2, 5.65], "O108": [4.73, 10.56, 2.37], "Cl110": [3.7, 13.29, 4.18]}}]}